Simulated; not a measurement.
{"formula": "C10H6N2O4", "space_group": "P-1", "property": "point defect", "of": {"defect": "N vacancy", "site": ["N", "2i", 0.4203, 0.0322, 0.1943]}, "method": {"name": "DD-RSH-CAM supercell at one k-point, with the atoms held where r²SCAN+rVV10 left them after a search in PBEsol, and corrected for its size", "program": "VASP 6.6.1, with our DFT code for the band gap and the permittivities, and pydefect 0.10.1 for the correction", "known_error": "Seven anion vacancies' levels were 0.2 eV from measured ones on average."}, "notes": ["Charges from +3 to −1 were calculated, in a supercell of 88 atoms whose images lie 9.2 Å apart. There, at one mean-value k-point, away from Γ, VASP relaxed 15 defect structures with PBEsol, and then, with r²SCAN+rVV10, the best at each charge that the defect held. A relaxation stops, often at its first step in the second functional, once it is predicted to gain under 4 meV more in the first or 8 meV in the second, and that gain is counted. One that runs out of steps may have up to 50 meV left. The size correction (after Kumagai and Oba) uses a static permittivity of 2.7 to 4.7 by axis. Of two sites it is on the one that is lowest at a charge of +1, by 0.09 eV in PBEsol. Its other charges were started only there, and on another site its levels may differ.", "Only the nearest neighbours are listed, so longer bonds may be left out.", "In our tests on nine oxides of Zn, Cd or main-group metals, DD-RSH-CAM's gap was always wider than the measured one, by 0.7 eV on average. So this gap may be too wide, and levels may lie nearer one edge or both than is given.", "The remaining notes are on the crystal's structure and ground state.", "In a crystal of molecules, the gap in r²SCAN+rVV10 was typically 35 to 45% narrower than by G₀W₀ in our tests."], "caution": "Some of these results are doubtful; see the notes after them.", "values": {"host_band_gap_eV": 4.07, "stable_charges": [1, 0, -1], "transition_levels": [{"charges": "+1/0", "above_valence_band_eV": 0.55, "below_conduction_band_eV": 3.52}, {"charges": "0/-1", "above_valence_band_eV": 3.29, "below_conduction_band_eV": 0.77}]}, "structure": {"cell": {"a": 7.494, "b": 7.036, "c": 9.085, "alpha": 111.64, "beta": 104.01, "gamma": 91.12}, "sites": [["C", "2i", 0.0243, 0.192, 0.2433], ["C", "2i", 0.0602, 0.3358, 0.177], ["C", "2i", 0.0997, 0.2274, 0.4065], ["C", "2i", 0.1722, 0.5161, 0.2766], ["C", "2i", 0.2165, 0.4107, 0.5133], ["C", "2i", 0.2526, 0.5579, 0.4452], ["C", "2i", 0.3006, 0.468, 0.6851], ["C", "2i", 0.3696, 0.7424, 0.5438], ["C", "2i", 0.417, 0.6471, 0.7798], ["C", "2i", 0.4511, 0.7816, 0.7063], ["H", "2i", 0.0009, 0.6967, 0.952], ["H", "2i", 0.0692, 0.1127, 0.4519], ["H", "2i", 0.0653, 0.95, 0.8345], ["H", "2i", 0.2041, 0.6288, 0.2285], ["H", "2i", 0.3965, 0.8512, 0.4907], ["H", "2i", 0.4818, 0.6819, 0.908], ["O", "2i", 0.2071, 0.159, 0.6979], ["O", "2i", 0.293, 0.4278, 0.9242], ["O", "2i", 0.3349, 0.0112, 0.0551], ["O", "2i", 0.4021, 0.9061, 0.2556], ["N", "2i", 0.2648, 0.3424, 0.7747], ["N", "2i", 0.4203, 0.0322, 0.1943]], "relaxed_in": "r²SCAN+rVV10", "starting_structure": "a measured one from the Crystallography Open Database"}, "ground_state": {"method": "r²SCAN+rVV10", "program": "our DFT code", "energy_above_hull_meV_per_atom": 511, "magnetic_order": "none"}, "notes_on_the_results": {"notes": ["VASP then ran DD-RSH-CAM on three of the defect's structures and on the perfect cell, with the atoms held. Those are the states that were stable in r²SCAN or might become so, and the hybrid hasn't tested any other charge. The valence-band top is the perfect cell's highest level, moved by r²SCAN's step from its k-point to the true top, and the gap of 4.1 eV is DD-RSH-CAM's by our DFT code. DD-RSH-CAM's share of exact exchange falls from 100% at short range to 31% at long range, which is the inverse of the crystal's electronic permittivity, and is half way between at 0.4 Å.", "As the Fermi level rises through the gap, the defect's charge goes from +1 to 0, then −1. (+1/0) lies 0.55 eV above the valence-band top and 3.52 eV below the conduction-band bottom. (0/−1) lies 3.29 eV above the valence-band top and 0.77 eV below the conduction-band bottom.", "Counting from the valence-band top, the study from r²SCAN+rVV10's energies, in HSE06's gap of 2.8 eV, has (+1/0) at 0.11 eV; (0/−1) at 2.35 eV. That puts (+1/0) 2.73 eV and (0/−1) 0.48 eV below HSE06's conduction-band bottom.", "At a charge of +1, one O atom nearby moves 1.4 Å, and then has 1 O at 1.46 Å and 1 C at 1.49 Å, while one other O atom moves 1.3 Å, and 4 atoms have between them formed 2 C–O bonds of 1.38 to 1.49 Å and 1 O–O bond of 1.46 Å. At a charge of 0, with one unpaired electron and 54% of the atoms' spin on one O, one O atom nearby moves 1.2 Å, into the empty site, and then has 1 O at 1.34 Å and 1 C at 1.39 Å. At a charge of −1, one O atom nearby moves 1.3 Å, into the empty site, and then has 1 C at 1.34 Å and 1 O at 1.44 Å.", "At a charge of +1, DD-RSH-CAM leaves a force of 1.7 eV/Å, net of any in the perfect cell, on an atom, so that state might gain up to some tenths of an eV by relaxing.", "The remaining notes are on the crystal's structure and ground state.", "The crystal's relaxation moved far from the starting structure.", "Its volume ends 10% smaller and its cell's b ends 9% shorter than in the measured structure from which it began. The calculation leaves out thermal and zero-point expansion."]}, "run_times": {"this_property": ["Our DFT code, r²SCAN DFPT permittivity and Born charges with their ground state (44 atoms, 36 k-points, further k-points of its own for the field's response): 15 s on 16 vCPUs (AMD EPYC).", "Our DFT code, RPA@r²SCAN dielectric matrix at one q-point with its ground state (44 atoms, 2 k-points, 1,789 empty bands, 150 eV screening cutoff): 40 s on 16 vCPUs (AMD EPYC).", "Our DFT code, DD-RSH-CAM single point (44 atoms, 36 k-points): 2.6 min on 32 vCPUs (Intel Xeon).", "Our DFT code, DD-RSH-CAM's screened stand-in single point with band energies (44 atoms, 36 k-points, bands at 3 k-points): 3.4 min on 32 vCPUs (Intel Xeon).", "Our DFT code, r²SCAN single point, 2 runs (44 atoms): 10 s (96 k-points) and 11 s (36 k-points) on 16 vCPUs (AMD EPYC).", "Our DFT code, r²SCAN single point with band energies, 3 runs (44 atoms): from 11 s (48 k-points, bands at 4 k-points) to 17 s (36 k-points, bands at 69 k-points) on 16 vCPUs, summing to 40 s.", "Our DFT code, HSE06 single point with band energies (44 atoms, 36 k-points, bands at 3 k-points): 4.1 min on 32 vCPUs (Intel Xeon).", "Our DFT code, r²SCAN DFPT Γ-point phonons, permittivity and Born charges with their ground state (44 atoms, 36 k-points, further k-points of its own for the field's response): 2.9 min on 16 vCPUs (Intel Xeon).", "pydefect, finite-size charge corrections, 17 runs: 2 to 4 s each on 4 vCPUs, summing to 47 s.", "Its runs, timed or not, include those on the perfect crystal, and the semilocal search for the defect's structures."]}}